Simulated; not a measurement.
{"formula": "BaIr6Ga12", "space_group": "R-3m", "property": "electric field gradients and quadrupole couplings", "method": {"name": "r²SCAN", "program": "dft", "known_error": "These runs use's own PAW data, which differ from the ground state's."}, "notes": ["The gradients are for atoms at rest. Vzz is the tensor's principal value of largest size. A coupling is the size of eQVzz/h, for the isotope's tabulated quadrupole moment Q (Stone, IAEA, INDC(NDS)-0833, 2021). A site's number counts its element's sites in the structure's order.", "Spin–orbit coupling is left out, which can move the gradients at and beside Ir. In our tests it moved some heavy elements' by next to nothing, and Bi's in Bi₂Se₃ by over half."], "caution": "Some of these results are doubtful; see the notes after them.", "structure": {"cell": {"a": 11.491, "c": 8.609}, "sites": [["Ba", "3a", 0, 0, 0], ["Ir", "18h", 0.1366, 0.8634, 0.5928], ["Ga", "18g", 0.3823, 0, 0.5], ["Ga", "18h", 0.096, 0.904, 0.3183]], "relaxed_in": "r²SCAN", "starting_structure": "a calculated one from the Alexandria database"}, "values": {"sites": {"Ba": {"Vzz_1e21_V_per_m2": 1.68, "asymmetry": 0.0, "isotope": "137Ba", "quadrupole_coupling_size_MHz": 9.57, "highest_NQR_line_MHz": 4.79}, "Ir": {"Vzz_1e21_V_per_m2": -9.4, "asymmetry": 0.84, "Vzz_axis": "at 13° to its shortest bond (to Ga)", "isotope": "191Ir", "quadrupole_coupling_size_MHz": 185, "highest_NQR_line_MHz": 103}, "Ga1": {"Vzz_1e21_V_per_m2": 7.53, "asymmetry": 0.06, "isotope": "69Ga", "quadrupole_coupling_size_MHz": 31.1, "highest_NQR_line_MHz": 15.6}, "Ga2": {"Vzz_1e21_V_per_m2": 9.08, "asymmetry": 0.65, "isotope": "69Ga", "quadrupole_coupling_size_MHz": 37.5, "highest_NQR_line_MHz": 20.1}}}, "ground_state": {"method": "r²SCAN", "program": "dft", "energy_above_hull_meV_per_atom": 1, "magnetic_order": "none"}, "notes_on_the_results": {"notes": ["At Ir, a coarser mesh of k-points changes the gradient by 7%.", "By Löwdin's projections in the DFT code, Ir's d orbitals hold 8.15 electrons, and dxy + dx²−y² − (dxz + dyz)/2 − dz² is +0.05, with z along the axis of Vzz. These counts move charge from anions to cations, so they compare only between sites with like neighbours, and to about 0.03 electron. A positive imbalance makes Vzz more positive, but uneven p orbitals, which aren't counted, often outweigh it.", "The gradient at Ir is less sure than the known error says.", "At Ba, Ga1 and Ga2, a coarser mesh of k-points may change the gradient by up to a quarter, or by 0.04 × 10²¹ V/m² where it is small.", "Where the asymmetry is near 1, Vzz's sign and axis say little."]}, "run_times": {"this_property": ["r²SCAN single point with electric field gradients (19 atoms, 9×9×9 k-mesh): 72 s on 4 vCPUs (Intel Xeon).", "r²SCAN single point with electric field gradients on a coarser k-mesh as a check (19 atoms, 7×7×7 k-mesh): 84 s on 4 vCPUs (Intel Xeon).", "r²SCAN single point (19 atoms, 7×7×7 k-mesh): 22 s on 16 vCPUs (AMD EPYC).", "Together these used 16 vCPU-minutes."]}}